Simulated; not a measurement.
{"case": "Al in place of Si at the interface of SiO₂ on Si(110), graded model", "method": "The results below are calculated by density functional theory, and not measured. Each follows the name of its functional. The learned potential PET-MAD relaxed 291 starting structures. From its lowest and displacements of the best, r²SCAN in our DFT code (PAW, 500 eV, Gaussian smearing of 0.1 eV) relaxed 33 to 0.02 eV/Å on a shifted 3×3 k-mesh, and gave the listed sites' values on 6×5. The slab has a dipole correction. Its two ends are held, at the distance that PET-MAD's relaxation or else the clean cell gave, unless r²SCAN's stress across it was over 0.3 GPa and so reset that. HSE06, also in our DFT code, ran on the whole cell at r²SCAN's structures. Its value is its difference from r²SCAN on 3×3, added to r²SCAN's. Taking that on 2×2 instead moves the energies and shifts that are given by up to 0.05 eV. For the lower density, only each region's lowest site, and any undistorted rival of a distorted one, were relaxed again by r²SCAN in a wider cell, with spin where they had it and values on 3×3. The meshes leave a change of under about 0.03 eV between the densities unresolved. A site has spin only where a moment is given. Nothing has spin–orbit coupling.", "check_against_measurements": "This method failed its check against measurements: at Si/SiO₂, r²SCAN missed six segregation energies from silicon's interior by 0.46 eV (root mean square), binding all five donors and acceptors 0.4 to 0.5 eV too weakly, and HSE06 did no better. Four energies that involve the oxide's interior put the dopant 2.5 to 4.6 eV too high there, and five potential steps missed measured changes in the band offset, mostly at unknown densities of dopant, by 1.06 eV, against 0.64 eV for guessing no change. No measurement tested the offsets themselves, which site is lowest, or any interface but SiO₂ on Si and on SiC.", "numerical_checks": "In 13 cases at insulators, r²SCAN single points in VASP came within 0.06 eV of our DFT code's for one segregation energy each and any shift, and a finer k-mesh moved those by up to 0.03 eV. A longer search found one lower site for that energy, of N by 0.18 eV, and a form of Se in Si that only a dense sheet can take.", "limits": "This is one ordered interface at 0 K, with one dopant atom in each cell. It has no steps, dislocations, vacancies, clusters or second phases, which can dominate a real sample, and nothing tests whether so much of the dopant would dissolve.", "interface": "Calculated figures here are r²SCAN's, unless another method is named. The slab has 30 Å of Si(110), at r²SCAN's lattice constant (a = 5.444 Å), under 16 Å of SiO₂. The oxide is one small network of SiO₄ tetrahedra, of about 2.3 g/cm³ on average, which stands in for the glass but repeats with the cell. The middle of its widest cage is about 2.9 Å from the nearest atom. No bond dangles, and hydrogen closes both outer faces. The cell has six Si atoms that bond both to O and to the semiconductor, with which they are counted. They lie over 1.9 Å of height, and of them four have one O neighbour and two have three O neighbours. Three O atoms each bridge two of them. It is from 176 networks that were annealed by switching bonds under a model of springs. Of the denser ones with this bonding, the learned potential PET-MAD picked and annealed four of low energy, and r²SCAN's energies chose among those. A real interface has many local structures, and this is only one. It was relaxed in r²SCAN with its top free, and its outer atoms at both ends are held from then on. Two dozen coolings of 3 ps with PET-MAD, which began at 700 to 1900 K, all returned to it.", "definitions": "The segregation energy is that of the cell with Al on the lowest site found at the interface, less that with it on the lowest found in one side's interior, both in place of Si. It is negative where the dopant prefers the interface, which reaches from about 4.1 Å under the boundary to 3.4 Å over it. The boundary is the height at which Si, below, meets SiO₂. The energies in sites count from that lowest site at the interface. Every cell is neutral and has one dopant, so in an interior too the dopants form a sheet. Its carriers can pass to the other side, 1 to 2 nm away, so that reference isn't a bulk crystal's at a set Fermi level. The shift, or potential step, is the rise that the dopant gives to the bands of SiO₂ against those of Si, from the electrostatic potential at each side's deep atoms. Al was also tried in place of O or as an interstitial, with DFT only where the potential put that near the lowest. Sites that replace different atoms are compared at the chemical potentials that the crystals Si and SiO₂ set, which is the oxygen-poor limit, with silica or germania in the quartz form.", "warnings": ["Some of these results are doubtful; see the notes after them."], "dopant_density_in_1e14_per_cm2": 1.59, "segregation_energy_eV": {"from the interior of Si": {"r2SCAN": -0.85, "HSE06": -0.83}, "from the interior of SiO₂": {"r2SCAN": null, "HSE06": null}}, "potential_step_eV": {"r2SCAN": 0.4, "HSE06": 0.35}, "lowest_site_at_the_interface": {"relaxed_in": "r2SCAN", "place": "the first atomic layer of Si", "sort": "in place of Si", "height_over_the_boundary_A": -1.1, "neighbours": "1 O at 1.74 Å and 3 Si at 2.50 to 2.54 Å", "replaces_atom": 115}, "partition_energy_eV": {"inside SiO₂ less inside Si": {"r2SCAN": null, "HSE06": null}}, "at_a_lower_density_in_r2SCAN": {"dopant_density_in_1e14_per_cm2": 0.8, "segregation_energy_eV": {"from the interior of Si": -0.91, "from the interior of SiO₂": null}, "potential_step_eV": 0.31, "neighbours_at_the_interface": "1 O at 1.75 Å and 3 Si at 2.50 to 2.54 Å"}, "sites": [{"relaxed_in": "r2SCAN", "place": "the interior of Si", "sort": "in place of Si", "height_over_the_boundary_A": -14.7, "neighbours": "4 Si at 2.42 to 2.45 Å", "replaces_atom": 43, "counts_as_the_interface": false, "energy_eV": {"r2SCAN": 0.85, "HSE06": 0.83}}, {"relaxed_in": "r2SCAN", "place": "the fifth atomic layer of Si", "sort": "in place of Si", "height_over_the_boundary_A": -8.9, "neighbours": "4 Si at 2.43 to 2.46 Å", "replaces_atom": 25, "counts_as_the_interface": false, "energy_eV": {"r2SCAN": 0.85}, "raises_the_upper_ends_levels_against_the_lowers_by_eV": {"r2SCAN": 0.11}}, {"relaxed_in": "r2SCAN", "place": "the second atomic layer of Si", "sort": "in place of Si", "height_over_the_boundary_A": -3.0, "neighbours": "4 Si at 2.47 to 2.48 Å", "replaces_atom": 11, "counts_as_the_interface": true, "energy_eV": {"r2SCAN": 0.7}, "potential_step_eV": {"r2SCAN": 0.32}}, {"relaxed_in": "r2SCAN", "place": "the first atomic layer of Si", "sort": "in place of Si", "height_over_the_boundary_A": -1.2, "neighbours": "1 O at 1.73 Å and 3 Si at 2.42 to 2.54 Å", "replaces_atom": 108, "counts_as_the_interface": true, "energy_eV": {"r2SCAN": 0.3}, "potential_step_eV": {"r2SCAN": 0.29}}, {"relaxed_in": "r2SCAN", "place": "the first atomic layer of Si", "sort": "in place of Si", "height_over_the_boundary_A": -1.1, "neighbours": "1 O at 1.74 Å and 3 Si at 2.50 to 2.54 Å", "replaces_atom": 115, "counts_as_the_interface": true, "energy_eV": {"r2SCAN": 0.0, "HSE06": 0.0}, "potential_step_eV": {"r2SCAN": 0.4, "HSE06": 0.35}}, {"relaxed_in": "r2SCAN", "place": "the first atomic layer of Si", "sort": "in place of Si", "height_over_the_boundary_A": 0.2, "neighbours": "3 O at 1.70 to 1.76 Å and 1 Si at 2.56 Å", "replaces_atom": 125, "counts_as_the_interface": true, "energy_eV": {"r2SCAN": 0.1, "HSE06": 0.2}, "potential_step_eV": {"r2SCAN": 1.07, "HSE06": 1.09}}, {"relaxed_in": "r2SCAN", "place": "the first atomic layer of Si", "sort": "in place of Si", "height_over_the_boundary_A": 0.7, "neighbours": "3 O at 1.70 to 1.75 Å and 1 Si at 2.60 Å", "replaces_atom": 106, "counts_as_the_interface": true, "energy_eV": {"r2SCAN": 0.19}, "potential_step_eV": {"r2SCAN": 1.47}}, {"relaxed_in": "r2SCAN", "place": "the interior of SiO₂", "sort": "in place of Si", "height_over_the_boundary_A": 6.2, "neighbours": "4 O at 1.71 to 1.75 Å", "replaces_atom": 109, "moment_muB": {"r2SCAN": 0.4}, "counts_as_the_interface": false, "energy_eV": {"r2SCAN": 1.81}, "raises_the_upper_ends_levels_against_the_lowers_by_eV": {"r2SCAN": 2.9}}], "change_in_an_electrons_potential_energy": {"about": "In r²SCAN, with the dopant on that lowest site: the median over the other atoms in slices of 4 Å, against the deep atoms of Si.", "height_over_the_boundary_A": [-29, -25, -21, -18, -14, -10, -6, -2, 2, 6, 10, 14], "eV": [-0.01, -0.01, 0.0, 0.01, 0.03, 0.07, 0.15, 0.25, 0.39, 0.4, 0.4, 0.4]}, "why_null": ["For r²SCAN's segregation energy from SiO₂, HSE06's segregation energy from SiO₂, r²SCAN's partition energy, HSE06's partition energy and the lower density's energy from SiO₂: inside SiO₂ the dopant trades charge with Si, so that its energy there is largely that of charging the slab, and depends on its depth."], "structures": {"about": "Cartesian positions in Å, both relaxed in r²SCAN. The doped one has the lowest site at the interface, and began from PET-MAD's relaxed structure. Atoms count from 1.", "cell": [[6.668, 0.0, 0.0], [0.0, 9.4299, 0.0], [0.0, 0.0, 60.9979]], "boundary_z": 37.82, "held_atoms": [91, 92, 93, 94, 95, 96, 97, 98, 99, 100, 101, 102, 118, 120, 124, 126, 127, 128, 129, 130, 133, 145, 156, 165], "clean": ["Si 0.567 1.468 48.106", "Si 3.583 3.421 53.250", "Si 2.363 8.650 47.657", "Si 4.360 9.141 45.310", "Si 5.279 6.269 39.639", "Si 2.171 5.567 36.552", "Si 3.274 2.391 34.633", "Si 5.557 3.110 34.696", "Si 3.353 0.015 34.574", "Si 1.094 6.248 34.591", "Si 5.528 5.514 34.767", "Si 1.155 8.598 34.629", "Si 2.209 3.135 32.686", "Si 4.441 6.265 32.781", "Si 4.466 8.627 32.688", "Si 2.220 5.480 32.687", "Si 0.011 0.001 32.736", "Si 6.649 2.363 32.731", "Si 5.549 5.493 30.831", "Si 5.548 3.136 30.798", "Si 1.115 8.644 30.801", "Si 1.103 6.286 30.785", "Si 3.342 9.411 30.773", "Si 3.331 2.338 30.779", "Si 4.442 6.275 28.891", "Si 4.449 8.631 28.855", "Si 0.001 9.424 28.873", "Si 2.218 3.134 28.862", "Si 2.218 5.494 28.866", "Si 6.663 2.351 28.872", "Si 3.331 2.349 26.940", "Si 5.553 3.135 26.946", "Si 3.334 9.421 26.936", "Si 1.108 6.279 26.943", "Si 5.553 5.492 26.959", "Si 1.111 8.637 26.946", "Si 2.220 3.136 25.016", "Si 4.443 6.279 25.029", "Si 4.444 8.636 25.014", "Si 2.220 5.494 25.019", "Si 6.666 9.423 25.021", "Si 6.665 2.350 25.020", "Si 5.554 5.494 23.101", "Si 5.554 3.136 23.095", "Si 1.110 8.638 23.095", "Si 1.109 6.280 23.094", "Si 3.332 9.423 23.091", "Si 3.332 2.350 23.093", "Si 4.443 6.280 21.173", "Si 4.444 8.638 21.168", "Si 6.666 9.424 21.170", "Si 2.221 3.137 21.169", "Si 2.220 5.495 21.170", "Si 6.666 2.352 21.170", "Si 3.332 2.352 19.244", "Si 5.555 3.138 19.245", "Si 3.332 9.424 19.244", "Si 1.109 6.282 19.245", "Si 5.555 5.495 19.247", "Si 1.110 8.639 19.245", "Si 2.221 3.139 17.319", "Si 4.444 6.282 17.321", "Si 4.444 8.639 17.319", "Si 2.221 5.496 17.320", "Si 6.666 9.426 17.320", "Si 6.666 2.353 17.320", "Si 5.555 5.497 15.396", "Si 5.555 3.140 15.395", "Si 1.110 8.640 15.395", "Si 1.110 6.283 15.395", "Si 3.333 9.426 15.395", "Si 3.333 2.354 15.395", "Si 4.444 6.284 13.471", "Si 4.444 8.641 13.470", "Si 6.667 9.427 13.471", "Si 2.222 3.140 13.470", "Si 2.222 5.498 13.471", "Si 6.667 2.355 13.471", "Si 3.334 2.355 11.547", "Si 5.555 3.142 11.547", "Si 3.333 9.428 11.547", "Si 1.110 6.285 11.547", "Si 5.556 5.499 11.547", "Si 1.111 8.642 11.547", "Si 2.221 3.143 9.626", "Si 4.444 6.286 9.626", "Si 4.446 8.642 9.626", "Si 2.223 5.499 9.626", "Si 6.666 9.430 9.626", "Si 0.001 2.356 9.626", "Si 5.557 5.501 7.713", "Si 5.557 3.143 7.713", "Si 1.111 8.644 7.713", "Si 1.111 6.287 7.713", "Si 3.334 0.000 7.713", "Si 3.334 2.357 7.713", "H 4.857 5.996 6.500", "H 6.257 2.648 6.500", "H 0.411 9.139 6.500", "H 1.811 5.792 6.500", "H 4.034 8.935 6.500", "H 2.634 2.852 6.500", "Si 6.418 1.852 45.154", "Si 0.259 4.402 48.715", "Si 2.346 7.737 43.420", "Si 0.923 7.784 38.429", "Si 4.346 6.399 36.691", "Si 4.501 8.812 36.525", "Si 3.590 4.908 43.981", "Si 5.688 4.008 41.790", "Si 1.596 2.778 43.025", "Si 2.206 3.159 36.647", "Si 0.143 9.240 36.651", "Si 5.937 0.711 50.585", "Si 6.625 2.201 36.651", "Si 3.734 1.757 40.960", "Si 3.093 8.274 40.574", "Si 1.174 1.818 52.686", "Si 0.315 7.496 45.558", "Si 0.372 7.428 51.647", "Si 2.491 6.385 49.655", "Si 5.752 4.823 45.959", "Si 5.042 5.104 50.980", "Si 3.822 0.589 52.675", "Si 3.871 2.070 37.960", "H 0.418 1.732 53.941", "H 3.541 4.177 54.505", "H 4.339 8.832 53.365", "H 0.593 7.793 53.045", "O 2.201 0.548 52.576", "O 5.015 1.116 44.850", "O 0.981 3.002 48.362", "O 2.069 3.185 52.666", "O 5.935 1.126 49.021", "O 5.844 4.786 47.569", "O 6.095 4.271 50.087", "O 3.858 0.455 37.638", "O 2.616 3.622 43.957", "O 5.730 4.968 40.485", "O 2.706 6.184 43.600", "O 0.297 1.226 46.535", "O 1.432 5.500 48.815", "O 6.576 8.674 50.731", "O 1.759 0.462 48.503", "O 5.826 6.357 51.617", "O 5.037 2.548 41.501", "O 6.431 7.404 39.507", "O 0.169 1.768 51.427", "O 3.801 5.553 50.061", "O 0.154 5.900 45.423", "O 2.452 1.995 41.908", "O 3.427 9.274 46.617", "O 2.141 8.436 39.276", "O 6.182 3.418 45.329", "O 4.240 5.125 45.458", "O 4.500 4.187 52.180", "O 5.511 8.101 45.724", "O 1.756 6.862 51.020", "O 5.438 2.569 37.777", "O 0.974 8.060 44.201", "O 3.535 8.634 44.030", "O 4.030 6.973 40.387", "O 2.147 8.062 41.863", "O 1.219 7.853 46.839", "O 4.214 1.937 53.514", "O 4.800 4.745 42.921", "O 0.532 3.767 42.305", "O 4.002 0.166 40.816", "O 3.408 2.334 39.487", "O 2.989 7.616 48.728", "O 1.357 6.344 37.779", "O 4.891 5.794 38.137", "O 4.431 0.701 51.171", "O 0.819 1.691 43.951"], "doped": ["Si 0.554 1.461 48.102", "Si 3.583 3.422 53.251", "Si 2.349 8.641 47.641", "Si 4.344 9.136 45.290", "Si 5.309 6.244 39.625", "Si 2.216 5.573 36.505", "Si 3.328 2.450 34.574", "Si 5.594 3.184 34.646", "Si 3.402 0.070 34.540", "Si 1.142 6.290 34.548", "Si 5.557 5.569 34.704", "Si 1.185 8.643 34.627", "Si 2.238 3.181 32.634", "Si 4.480 6.333 32.727", "Si 4.503 8.687 32.647", "Si 2.263 5.525 32.646", "Si 0.051 0.061 32.721", "Si 6.675 2.425 32.697", "Si 5.590 5.540 30.790", "Si 5.586 3.183 30.749", "Si 1.149 8.697 30.779", "Si 1.141 6.340 30.747", "Si 3.377 9.467 30.733", "Si 3.368 2.390 30.735", "Si 4.480 6.322 28.850", "Si 4.485 8.677 28.820", "Si 0.037 9.470 28.843", "Si 2.252 3.184 28.819", "Si 2.254 5.542 28.830", "Si 6.699 2.397 28.829", "Si 3.365 2.392 26.900", "Si 5.587 3.178 26.903", "Si 3.368 9.464 26.900", "Si 1.142 6.323 26.905", "Si 5.589 5.533 26.921", "Si 1.144 8.680 26.915", "Si 2.251 3.175 24.978", "Si 4.475 6.318 24.991", "Si 4.476 8.675 24.980", "Si 2.252 5.532 24.983", "Si 6.698 9.461 24.987", "Si 6.697 2.388 24.981", "Si 5.583 5.528 23.065", "Si 5.583 3.171 23.057", "Si 1.138 8.672 23.062", "Si 1.138 6.315 23.059", "Si 3.361 9.457 23.056", "Si 3.360 2.385 23.056", "Si 4.469 6.310 21.138", "Si 4.469 8.668 21.133", "Si 6.692 9.454 21.136", "Si 2.246 3.167 21.132", "Si 2.246 5.525 21.135", "Si 6.691 2.381 21.134", "Si 3.354 2.378 19.209", "Si 5.577 3.164 19.210", "Si 3.355 9.450 19.209", "Si 1.132 6.307 19.211", "Si 5.577 5.521 19.213", "Si 1.132 8.665 19.211", "Si 2.240 3.161 17.285", "Si 4.463 6.304 17.288", "Si 4.463 8.661 17.286", "Si 2.240 5.518 17.286", "Si 6.686 9.447 17.287", "Si 6.685 2.375 17.285", "Si 5.571 5.515 15.363", "Si 5.571 3.157 15.362", "Si 1.125 8.658 15.362", "Si 1.126 6.301 15.362", "Si 3.348 9.444 15.362", "Si 3.348 2.371 15.361", "Si 4.456 6.297 13.438", "Si 4.456 8.654 13.437", "Si 6.679 9.441 13.438", "Si 2.233 3.154 13.438", "Si 2.233 5.511 13.438", "Si 6.679 2.368 13.437", "Si 3.342 2.364 11.515", "Si 5.563 3.151 11.515", "Si 3.341 9.437 11.515", "Si 1.118 6.294 11.515", "Si 5.564 5.508 11.515", "Si 1.119 8.651 11.515", "Si 2.225 3.148 9.595", "Si 4.448 6.292 9.595", "Si 4.450 8.647 9.595", "Si 2.228 5.504 9.594", "Si 6.671 9.435 9.595", "Si 0.005 2.361 9.595", "Si 5.557 5.501 7.682", "Si 5.557 3.143 7.682", "Si 1.111 8.644 7.682", "Si 1.111 6.287 7.682", "Si 3.334 0.000 7.682", "Si 3.334 2.357 7.682", "H 4.857 5.996 6.469", "H 6.257 2.648 6.469", "H 0.411 9.139 6.469", "H 1.811 5.792 6.469", "H 4.034 8.935 6.469", "H 2.634 2.852 6.469", "Si 6.397 1.842 45.156", "Si 0.250 4.399 48.706", "Si 2.345 7.720 43.398", "Si 0.969 7.710 38.417", "Si 4.407 6.443 36.649", "Si 4.541 8.885 36.506", "Si 3.582 4.883 43.958", "Si 5.668 3.967 41.756", "Si 1.575 2.744 43.024", "Si 2.326 3.188 36.583", "Si 0.222 9.203 36.692", "Si 5.936 0.711 50.588", "Al 6.630 2.283 36.741", "Si 3.687 1.722 40.945", "Si 3.119 8.237 40.560", "Si 1.174 1.818 52.686", "Si 0.306 7.490 45.534", "Si 0.372 7.428 51.647", "Si 2.484 6.381 49.650", "Si 5.745 4.816 45.948", "Si 5.039 5.105 50.978", "Si 3.822 0.589 52.675", "Si 3.864 2.090 37.994", "H 0.418 1.732 53.941", "H 3.541 4.177 54.505", "H 4.339 8.833 53.365", "H 0.593 7.793 53.045", "O 2.201 0.548 52.576", "O 4.987 1.122 44.843", "O 0.966 2.997 48.349", "O 2.069 3.185 52.666", "O 5.927 1.123 49.025", "O 5.837 4.791 47.559", "O 6.086 4.271 50.079", "O 3.851 0.474 37.615", "O 2.591 3.610 43.939", "O 5.729 4.921 40.447", "O 2.711 6.170 43.583", "O 0.264 1.209 46.537", "O 1.427 5.491 48.813", "O 6.576 8.676 50.735", "O 1.749 0.455 48.488", "O 5.826 6.357 51.617", "O 4.997 2.526 41.445", "O 6.494 7.343 39.516", "O 0.168 1.770 51.428", "O 3.798 5.557 50.060", "O 0.140 5.895 45.404", "O 2.437 1.928 41.938", "O 3.415 9.259 46.600", "O 2.195 8.369 39.240", "O 6.187 3.411 45.330", "O 4.233 5.100 45.435", "O 4.500 4.187 52.180", "O 5.504 8.102 45.693", "O 1.753 6.862 51.015", "O 5.389 2.606 37.916", "O 0.970 8.042 44.174", "O 3.525 8.628 44.008", "O 4.077 6.949 40.392", "O 2.155 8.028 41.835", "O 1.206 7.847 46.819", "O 4.214 1.937 53.514", "O 4.786 4.706 42.892", "O 0.508 3.711 42.280", "O 4.007 0.141 40.797", "O 3.261 2.277 39.488", "O 2.975 7.609 48.713", "O 1.412 6.267 37.775", "O 4.923 5.838 38.097", "O 4.429 0.701 51.171", "O 0.801 1.666 43.960"]}, "notes_on_the_results": {"warnings": ["In r²SCAN a site in the first atomic layer of Si is only 0.10 eV over the interface's lowest and gives a shift of +1.07 eV, so the shift hangs on which is taken.", "The doped cell has a partly filled band. So its step includes the band bending in Si by any carriers that balance the dopant's charge, and isn't a change in the band offset."]}, "run_times": ["r²SCAN relaxation in our DFT code, 37 runs (174 to 348 atoms): 93 to 1,779 s each on 16 vCPUs (AMD EPYC, Intel Xeon).", "search of the dopant's sites with the learned potential PET-MAD (174 atoms): 815 s on 16 vCPUs (AMD EPYC).", "r²SCAN single point in our DFT code, 25 runs (2 to 348 atoms): 4 to 417 s each on 16 vCPUs (AMD EPYC).", "r²SCAN single point in our DFT code, 2 runs (174 atoms): 405 to 584 s each on 32 vCPUs (AMD EPYC).", "HSE06 single point in our DFT code, 4 runs (174 atoms): 162 to 187 s each on 32 vCPUs (AMD EPYC).", "HSE06 single point in our DFT code, 4 runs (174 atoms): 115 to 125 s each on 16 vCPUs (AMD EPYC).", "r²SCAN band edges of a bulk crystal in our DFT code, 2 runs (2 atoms): 4 to 5 s each on 16 vCPUs (AMD EPYC).", "HSE06 band edges of a bulk crystal in our DFT code (2 atoms): 6 s on 16 vCPUs (AMD EPYC)."]}